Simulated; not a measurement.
{"formula": "La3ScO6", "space_group": "R-3", "property": "Bader charges", "method": {"name": "r²SCAN, with Bader's analysis of the density", "program": "our DFT code", "known_error": "In our tests on over 100 crystals, our DFT code's and VASP's mean charges of an element differed by 0.01 e in the median, and by about 0.3 e at most, in perchlorates, where our DFT code's match a calculation with all the electrons."}, "notes": ["A Bader charge is not an oxidation state: in a salt it's usually smaller, and in an alloy it also counts how the atoms share the space.", "Our own script averages the atoms' charges, and gives any maximum of the density on a bond between two like atoms of a non-metal or metalloid to those atoms.", "The remaining notes are on the crystal's structure and ground state.", "The gap in r²SCAN is typically 20 to 30% too narrow, by our tests."], "caution": "The crystal's structure or ground state is in some doubt; see the notes after the results.", "structure": {"cell": {"a": 10.007, "c": 11.429}, "sites": [["La", "18f", 0.0406, 0.2668, 0.2045], ["Sc", "3a", 0, 0, 0], ["Sc", "3b", 0, 0, 0.5], ["O", "18f", 0.0272, 0.1815, 0.8865], ["O", "18f", 0.0308, 0.2025, 0.4056]], "relaxed_in": "r²SCAN", "starting_structure": "a calculated one from the Materials Project"}, "values": {"mean_charges_e": {"La": 2.1, "Sc": 2.09, "O": -1.4}, "mean_basin_volumes_Å3": {"La": 19.7, "Sc": 8.7, "O": 16.2}}, "ground_state": {"method": "r²SCAN", "program": "our DFT code", "energy_above_hull_meV_per_atom": 44, "magnetic_order": "none"}, "notes_on_the_results": {"notes": ["The remaining notes are on the crystal's structure and ground state.", "Learned potentials relaxed some other structures of this formula and put them higher, and DFT didn't calculate them, so one may still be lower."]}, "run_times": {"this_property": ["Our DFT code, r²SCAN single point with Bader charges (20 atoms, 128 k-points): 9 s on 16 vCPUs (AMD EPYC)."]}}